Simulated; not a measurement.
{"formula": "TiTa2O6", "space_group": "C2/m", "property": "magnetic ground state among collinear orders", "method": {"name": "r²SCAN+U (U = 1.4 eV on Ti)", "program": "dft", "known_error": "On oxides and halides with a U in our tests, it told rightly whether a magnet has a net moment or is an antiferromagnet in 158 of 184, missed measured ordered moments by 0.3 μB on average, and gave an order to 10 of 11 that really have none. Its competing phases and elements may have used one too. Put on one zero, their energies agreed within 0.13 meV per atom in nine of ten, but about one magnetic run in fifty ended in another state."}, "notes": ["The moments are spins alone, and a site's is that within a sphere whose radius is about 0.4 of its atom's shortest bond.", "A label such as Ti1 counts that element's sites, in the structure's order.", "The values with spin–orbit coupling rest on a further run, with no atom moved and the spins started along c. All the others leave it out.", "A U can give moments to a compound with one d electron that really has none, as it does the metal SrVO₃, and VO₂, whose ions really pair."], "caution": "Some of these results are doubtful; see the notes after them.", "structure": {"cell": {"a": 9.129, "b": 6.772, "c": 7.401, "beta": 113.4}, "sites": [["Ti", "2a", 0, 0, 0], ["Ti", "2c", 0, 0, 0.5], ["Ta", "4i", 0.3222, 0, 0.3251], ["Ta", "4i", 0.3318, 0, 0.8304], ["O", "4g", 0, 0.3119, 0], ["O", "4i", 0.1087, 0, 0.3127], ["O", "4i", 0.2473, 0, 0.0387], ["O", "4i", 0.435, 0, 0.6277], ["O", "8j", 0.1747, 0.2019, 0.6776]], "relaxed_in": "r²SCAN+U (U = 1.4 eV on Ti)", "starting_structure": "a calculated one from the Alexandria database"}, "values": {"magnetic_order": "antiferromagnetic", "kind_of_order_is_decided_in_this_method": true, "net_moment_μB_per_formula_unit": 0.0, "site_moments_μB": {"Ti1": [1.12, -1.12], "Ti2": [0.76, -0.76], "Ta1": [0.05, -0.05], "Ta2": [0.03, -0.03]}, "with_spin_orbit": {"sizes_of_spin_moments_μB": {"Ti": {"from": 0.76, "to": 1.11}}}, "without_it_on_the_same_k_points": {"sizes_of_spin_moments_μB": {"Ti": {"from": 0.76, "to": 1.12}}}, "list_of_orders": [{"order": "spins opposed in all of the Ti1–Ti2 pairs at 3.70 Å and all of the Ti1–Ti1 pairs at 5.69 Å", "energy_meV_per_magnetic_atom": -5.6}, {"order": "spins opposed in half of the Ti1–Ti2 pairs at 3.70 Å and none of the Ti1–Ti1 pairs at 5.69 Å", "energy_meV_per_magnetic_atom": -5.0}, {"order": "the ground state's order (spins opposed in none of the Ti1–Ti2 pairs at 3.70 Å and half of the Ti1–Ti1 pairs at 5.69 Å)", "energy_meV_per_magnetic_atom": -4.7}, {"order": "spins opposed in all of the Ti1–Ti2 pairs at 3.70 Å and none of the Ti1–Ti1 pairs at 5.69 Å", "energy_meV_per_magnetic_atom": 0}]}, "ground_state": {"method": "r²SCAN+U", "program": "dft", "energy_above_hull_meV_per_atom": 32}, "notes_on_the_results": {"notes": ["By their coarse meshes of k-points, the list's energies can be several meV off.", "Spins are parallel out to 3.70 Å, and opposed in half of the Ti1–Ti1 pairs at 5.68 Å and in half of the Ti2–Ti2 pairs at 5.68 Å. The spins form alternating (110) layers, 5.3 Å apart.", "This is the lowest state found from ten collinear starts. The list's distances and energies, per Ti, are from rougher runs with fewer k-points, on the structure relaxed from parallel spins. With the two compared states relaxed and with the full k-points, this state lies 6.2 meV per Ti below the state that parallel spins led to. The order that is lowest in the list has no final run to set against this one, so the pattern of the opposed spins is in doubt. Some spins of a parallel start turned over by themselves, so there is no relaxed parallel state to compare with. The list leaves out further states, from −4.1 up.", "The electrons with a U may settle in several states, and this is the lowest that a search found in this cell.", "The crystal comes out as a metal with its U, which suits insulators: a U favours moments, and an order of charges or orbitals that would open a gap can be missed."]}}